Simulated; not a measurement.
{"material": "C49-TiSi₂ on BeTe(001)", "family": "semiconductors under one contact", "design": {"semiconductor": "BeTe", "face": "(001)", "contact": "C49-TiSi2"}, "name": "C49-TiSi₂ on BeTe(001)", "semiconductor": "BeTe", "semiconductor_face": "(001)", "contact": "C49-TiSi2", "contact_structure": "C49", "contact_space_group": "Cmcm", "spin": "none, so any magnetic order is left out", "terminating_element": null, "segregated_element": null, "method": "Periodic cells of alternating semiconductor and contact, each with two interfaces and its own orientation of the contact, which takes the strain. The learned potential PET-MAD chose each cell's endings and arrangement. Our DFT code then relaxed all but the semiconductor's middle in r²SCAN (PAW, 480 eV). A barrier joins r²SCAN's Fermi level to the bulk's HSE06 band edges through the electrostatic potential in that middle, with spin–orbit coupling in the valence edge. It and the interface energy are means of the cell's two interfaces. The interface energy is against the bulk semiconductor and the strained contact, whose strain energy is the learned potential's, at the chemical potentials given, which are in the middle of any range that is left free, and against the pure element for any added atoms. That with no reservoir has each cell at the potentials that favour it least, of those that the two crystals allow. A relaxation has settled once its forces are under 0.12 eV/Å and the next step promises under 0.03 eV, or once they are under 0.35 eV/Å and two steps have gained under 0.03 eV.", "check_against_measurements": {"summary": "The calculated electron barriers were compared with 84 published values, for cleanly laid metals and a few silicides on 16 semiconductors, and their difference between two semiconductors under one contact was 0.42 eV off (root mean square), or 0.38 eV without two partly finished cases. Diamond, SiC, GaN and ZnO were then set aside, as their barriers had been 0.6 to 1.2 eV off in separate checks of changing the contact, and on the other eleven it was 0.30 eV off, against 0.58 eV for predicting none, with barriers that were 0.16 eV too low on average, and nearly 0.4 eV on ZnS, ZnTe and CdTe. The difference between two contacts on one III–V crystal was worse than predicting none, and so was that between two nitrides or other such compounds on Si or Ge. On Ge, counting a later comparison, six of the seven contacts that were calculated under 0.35 eV measure 0.49 to 0.60. The ordered alloys, InAs, GaSb, AlSb, AlP, BP, BAs, BeTe, CdSe, the polar faces of CdS, compound contacts on any of these but Si and Ge, hole barriers, interface energies and the effect of changing the face are unchecked.", "properties": {"electron barrier": {"bar": "missed, with an error in a change of 0.42 eV, against a bar of 0.40 and 1.50 for predicting no change, once two partly finished cases are counted", "least_change_taken_as_resolved": "0.45 eV"}}, "failed": {"a barrier's change between two contacts on one III–V crystal": "an error in a change of 0.22 eV, against a bar of 0.40 and 0.17 for predicting no change", "a barrier's change between two nitrides or other such compounds on Si or Ge": "an error in a change of 0.36 eV, against a bar of 0.40 and 0.26 for predicting no change"}}, "notes": ["with one cell, the barrier is that of the arrangement found, and another search could give a different one", "every interface is clean and at 0 K; the search lets the outer 3 to 4 Å of each crystal mix, which for a reactive metal can take up most or all of the contact, as that may be only 11 Å thick", "the search is short and can miss the lowest arrangement, and the barriers have no image lowering or band bending", "the k-mesh is shifted to leave out the zone's centre, so states at a band's very edge aren't sampled; a negative barrier means that the Fermi level lies in the band, and its size is rough", "VASP supplied the band edges' small steps from the k-mesh to the true extrema, and the spin–orbit shift"], "caution": "Some of these results are doubtful; see the notes after them.", "electron_barrier_eV": 1.53, "hole_barrier_eV": 0.88, "hse06_band_gap_eV": 2.41, "interface_energy_J_per_m2": 0.53, "interface_energy_with_no_reservoir_J_per_m2": 1.46, "values_are": "means over the cells", "cells_without_a_result": 0, "barrier_standard_error_eV": 0.14, "barrier_standard_error_is": "from the 0.14 eV by which such a contact's cells usually scatter", "chemical_potentials_against_the_elements_eV": {"Be": -0.47, "Te": -0.47, "Ti": -0.83, "Si": -0.41}, "cells": [{"contact_face": "(010)", "contact_strains_percent": [1.5, 0.4], "area_angstrom2": 64.1, "formula": "Be31Si50Te38Ti30", "electron_barrier_eV": 1.53, "hole_barrier_eV": 0.88, "interface_energy_J_per_m2": 0.53, "rough_electron_barriers_at_the_semiconductors_upper_and_lower_faces_from_the_field_in_its_middle_eV": [1.42, 1.63], "k_mesh": [4, 4, 1], "largest_force_eV_per_angstrom": 0.06, "relaxation_settled": true, "thickest_mixed_layer_angstrom": 0.8, "contact_atoms": 80, "contact_atoms_over_3.6_angstrom_from_the_semiconductors": 65, "structure_from_the_learned_potential": {"lattice_angstrom": [[8.005, 0.0, 0.0], [0.0, 8.005, 0.0], [1.028, -1.556, 44.024]], "species": ["Si", "Si", "Si", "Si", "Si", "Si", "Si", "Si", "Si", "Si", "Ti", "Ti", "Ti", "Ti", "Ti", "Te", "Te", "Te", "Te", "Te", "Be", "Be", "Be", "Te", "Te", "Te", "Te", "Be", "Be", "Be", "Be", "Te", "Te", "Te", "Te", "Be", "Be", "Be", "Be", "Te", "Te", "Te", "Te", "Be", "Be", "Be", "Be", "Te", "Te", "Te", "Te", "Be", "Be", "Be", "Be", "Te", "Te", "Te", "Te", "Be", "Be", "Be", "Be", "Te", "Te", "Te", "Te", "Be", "Be", "Be", "Be", "Te", "Te", "Te", "Te", "Be", "Be", "Be", "Te", "Te", "Te", "Te", "Te", "Ti", "Ti", "Ti", "Ti", "Ti", "Be", "Si", "Si", "Si", "Si", "Si", "Si", "Si", "Si", "Si", "Si", "Ti", "Ti", "Ti", "Ti", "Ti", "Si", "Si", "Si", "Si", "Si", "Si", "Si", "Si", "Si", "Si", "Ti", "Ti", "Ti", "Ti", "Ti", "Si", "Si", "Si", "Si", "Si", "Si", "Si", "Si", "Si", "Si", "Ti", "Ti", "Ti", "Ti", "Ti", "Si", "Si", "Si", "Si", "Si", "Si", "Si", "Si", "Si", "Si", "Ti", "Ti", "Ti", "Ti", "Ti"], "cartesian_positions_angstrom": [[4.944, 4.177, -15.236], [1.747, 2.582, -15.232], [0.144, 5.781, -15.229], [7.345, 3.373, -15.228], [5.746, 6.573, -15.229], [6.548, 0.966, -15.226], [2.547, 4.989, -15.217], [3.346, 7.381, -15.217], [4.145, 1.774, -15.212], [0.946, 0.172, -15.208], [6.535, 4.972, -13.284], [3.344, 3.412, -13.278], [0.154, 1.778, -13.274], [4.953, 0.136, -13.27], [1.754, 6.578, -13.25], [0.916, 4.185, -12.03], [5.75, 2.513, -12.004], [2.546, 1.08, -11.924], [7.352, 7.294, -11.914], [4.179, 5.793, -11.833], [5.909, 6.252, -10.069], [5.934, 2.213, -9.658], [2.172, 1.707, -9.523], [2.117, 3.896, -8.629], [6.103, 4.249, -8.526], [5.885, 0.132, -8.499], [1.919, 7.689, -8.46], [0.161, 3.996, -7.126], [3.998, 4.012, -7.096], [8.01, 0.008, -7.049], [3.857, 0.012, -7.035], [4.004, 5.998, -5.657], [4.011, 2.02, -5.659], [0.002, 5.986, -5.665], [-0.008, 2.017, -5.679], [6.004, 2.001, -4.245], [6.004, 6.004, -4.245], [2.001, 2.001, -4.245], [2.001, 6.004, -4.245], [6.004, 4.002, -2.83], [6.004, 8.005, -2.83], [2.001, 4.002, -2.83], [2.001, 8.005, -2.83], [0.0, 0.0, -1.415], [0.0, 4.002, -1.415], [4.002, 0.0, -1.415], [4.002, 4.002, -1.415], [0.0, 2.001, 0.0], [0.0, 6.004, 0.0], [4.002, 2.001, 0.0], [4.002, 6.004, 0.0], [2.001, 6.004, 1.415], [2.001, 2.001, 1.415], [6.004, 6.004, 1.415], [6.004, 2.001, 1.415], [2.001, 8.005, 2.83], [2.001, 4.002, 2.83], [6.004, 8.005, 2.83], [6.004, 4.002, 2.83], [4.002, 4.002, 4.245], [4.002, 0.0, 4.245], [8.005, 4.002, 4.245], [8.005, 0.0, 4.245], [4.012, 5.999, 5.66], [3.989, 2.007, 5.639], [-0.001, 5.998, 5.707], [-0.029, 2.009, 5.659], [1.989, 1.897, 7.027], [5.957, 1.985, 7.073], [2.044, 6.024, 7.084], [5.969, 6.131, 7.106], [1.902, 3.898, 8.495], [6.237, 0.082, 8.545], [2.078, 7.981, 8.51], [5.791, 4.066, 8.551], [4.157, 0.418, 9.484], [7.836, 3.805, 9.676], [3.79, 3.842, 10.047], [4.319, 1.798, 11.678], [1.075, 0.203, 11.788], [2.85, 5.027, 12.004], [5.959, 6.598, 12.026], [7.634, 3.426, 12.016], [1.999, 2.582, 13.286], [3.551, 7.443, 13.291], [6.761, 1.0, 13.296], [0.372, 5.849, 13.306], [5.193, 4.21, 13.304], [1.157, 0.22, 14.118], [5.953, 2.608, 15.244], [1.183, 4.216, 15.244], [5.164, 0.22, 15.25], [3.576, 3.431, 15.252], [4.395, 5.826, 15.25], [6.783, 4.998, 15.265], [2.845, 1.07, 15.304], [2.023, 6.549, 15.313], [7.49, 7.375, 15.316], [0.318, 1.892, 15.314], [4.381, 1.819, 17.27], [7.577, 3.424, 17.268], [5.964, 6.616, 17.267], [2.775, 5.011, 17.266], [1.169, 0.216, 17.261], [6.772, 1.018, 17.89], [1.973, 2.618, 17.89], [0.371, 5.82, 17.889], [5.174, 4.218, 17.881], [3.57, 7.422, 17.888], [5.974, 2.62, 19.463], [1.172, 4.22, 19.464], [7.575, 7.422, 19.461], [4.374, 5.818, 19.459], [2.771, 1.016, 19.464], [0.371, 1.819, 20.057], [3.573, 3.42, 20.058], [1.972, 6.622, 20.057], [6.775, 5.02, 20.058], [5.173, 0.218, 20.059], [7.574, 3.423, 22.029], [2.772, 5.023, 22.028], [1.17, 0.221, 22.028], [5.973, 6.624, 22.028], [4.372, 1.822, 22.028], [6.773, 1.02, 22.053], [1.97, 2.621, 22.053], [0.37, 5.823, 22.053], [5.172, 4.222, 22.053], [3.571, 7.424, 22.053], [5.973, 2.618, 24.021], [1.17, 4.22, 24.021], [7.575, 7.422, 24.021], [4.372, 5.821, 24.02], [2.771, 1.018, 24.021], [0.37, 1.818, 24.633], [3.571, 3.42, 24.632], [1.971, 6.622, 24.632], [6.773, 5.021, 24.631], [5.172, 0.218, 24.633], [7.573, 3.419, 26.207], [2.772, 5.022, 26.207], [1.173, 0.218, 26.209], [5.974, 6.62, 26.209], [4.372, 1.818, 26.209], [1.97, 2.623, 26.806], [5.17, 4.223, 26.801], [3.574, 7.422, 26.807], [0.373, 5.823, 26.802], [6.773, 1.014, 26.802]]}, "structure_relaxed_in_r2scan": {"lattice_angstrom": [[8.005, 0.0, 0.0], [0.0, 8.005, 0.0], [1.029, -1.556, 43.988]], "species": ["Si", "Si", "Si", "Si", "Si", "Si", "Si", "Si", "Si", "Si", "Ti", "Ti", "Ti", "Ti", "Ti", "Te", "Te", "Te", "Te", "Te", "Be", "Be", "Be", "Te", "Te", "Te", "Te", "Be", "Be", "Be", "Be", "Te", "Te", "Te", "Te", "Be", "Be", "Be", "Be", "Te", "Te", "Te", "Te", "Be", "Be", "Be", "Be", "Te", "Te", "Te", "Te", "Be", "Be", "Be", "Be", "Te", "Te", "Te", "Te", "Be", "Be", "Be", "Be", "Te", "Te", "Te", "Te", "Be", "Be", "Be", "Be", "Te", "Te", "Te", "Te", "Be", "Be", "Be", "Te", "Te", "Te", "Te", "Te", "Ti", "Ti", "Ti", "Ti", "Ti", "Be", "Si", "Si", "Si", "Si", "Si", "Si", "Si", "Si", "Si", "Si", "Ti", "Ti", "Ti", "Ti", "Ti", "Si", "Si", "Si", "Si", "Si", "Si", "Si", "Si", "Si", "Si", "Ti", "Ti", "Ti", "Ti", "Ti", "Si", "Si", "Si", "Si", "Si", "Si", "Si", "Si", "Si", "Si", "Ti", "Ti", "Ti", "Ti", "Ti", "Si", "Si", "Si", "Si", "Si", "Si", "Si", "Si", "Si", "Si", "Ti", "Ti", "Ti", "Ti", "Ti"], "cartesian_positions_angstrom": [[4.941, 4.174, -15.217], [1.746, 2.582, -15.223], [0.144, 5.782, -15.222], [7.345, 3.373, -15.221], [5.747, 6.575, -15.219], [6.551, 0.964, -15.215], [2.546, 4.987, -15.21], [3.343, 7.38, -15.203], [4.146, 1.772, -15.204], [0.944, 0.173, -15.201], [6.541, 4.975, -13.294], [3.334, 3.41, -13.288], [0.156, 1.782, -13.286], [4.951, 0.138, -13.282], [1.746, 6.576, -13.267], [0.912, 4.192, -12.024], [5.753, 2.512, -12.013], [2.533, 1.083, -11.923], [7.354, 7.295, -11.915], [4.184, 5.796, -11.834], [5.905, 6.242, -10.07], [5.928, 2.207, -9.674], [2.168, 1.723, -9.543], [2.12, 3.906, -8.613], [6.101, 4.236, -8.525], [5.886, 0.12, -8.505], [1.918, 7.704, -8.467], [0.16, 3.993, -7.124], [4.002, 4.001, -7.091], [8.01, 0.008, -7.053], [3.862, 0.01, -7.041], [4.003, 5.998, -5.657], [4.01, 2.014, -5.653], [0.002, 5.99, -5.664], [-0.008, 2.015, -5.674], [6.004, 2.001, -4.245], [6.004, 6.004, -4.245], [2.001, 2.001, -4.245], [2.001, 6.004, -4.245], [6.004, 4.002, -2.83], [6.004, 8.005, -2.83], [2.001, 4.002, -2.83], [2.001, 8.005, -2.83], [0.0, 0.0, -1.415], [0.0, 4.002, -1.415], [4.002, 0.0, -1.415], [4.002, 4.002, -1.415], [0.0, 2.001, 0.0], [0.0, 6.004, 0.0], [4.002, 2.001, 0.0], [4.002, 6.004, 0.0], [2.001, 6.004, 1.415], [2.001, 2.001, 1.415], [6.004, 6.004, 1.415], [6.004, 2.001, 1.415], [2.001, 8.005, 2.83], [2.001, 4.002, 2.83], [6.004, 8.005, 2.83], [6.004, 4.002, 2.83], [4.002, 4.002, 4.245], [4.002, 0.0, 4.245], [8.005, 4.002, 4.245], [8.005, 0.0, 4.245], [4.01, 5.998, 5.658], [3.994, 2.01, 5.641], [-0.004, 6.0, 5.702], [-0.024, 2.01, 5.658], [1.993, 1.911, 7.03], [5.966, 1.99, 7.076], [2.04, 6.022, 7.084], [5.971, 6.132, 7.112], [1.912, 3.904, 8.513], [6.206, 0.085, 8.548], [2.056, 7.986, 8.495], [5.804, 4.067, 8.558], [4.128, 0.395, 9.532], [7.842, 3.804, 9.707], [3.798, 3.837, 10.07], [4.299, 1.794, 11.688], [1.081, 0.192, 11.786], [2.856, 5.037, 12.026], [5.958, 6.607, 12.051], [7.632, 3.429, 12.04], [1.996, 2.575, 13.329], [3.549, 7.435, 13.338], [6.781, 0.99, 13.335], [0.371, 5.857, 13.359], [5.196, 4.22, 13.345], [1.166, 0.222, 14.117], [5.954, 2.608, 15.25], [1.185, 4.22, 15.257], [5.171, 0.222, 15.251], [3.58, 3.429, 15.253], [4.395, 5.823, 15.268], [6.781, 5.002, 15.274], [2.846, 1.06, 15.319], [2.019, 6.552, 15.321], [7.504, 7.378, 15.332], [0.328, 1.891, 15.318], [4.383, 1.817, 17.299], [7.581, 3.426, 17.299], [5.965, 6.621, 17.299], [2.779, 5.011, 17.299], [1.171, 0.218, 17.286], [6.776, 1.019, 17.886], [1.976, 2.619, 17.884], [0.372, 5.82, 17.884], [5.177, 4.219, 17.876], [3.573, 7.422, 17.888], [5.975, 2.621, 19.464], [1.174, 4.221, 19.463], [7.577, 7.423, 19.461], [4.375, 5.819, 19.462], [2.773, 1.018, 19.464], [0.372, 1.818, 20.053], [3.574, 3.418, 20.053], [1.973, 6.624, 20.053], [6.778, 5.022, 20.051], [5.174, 0.218, 20.054], [7.576, 3.42, 22.034], [2.773, 5.022, 22.034], [1.172, 0.219, 22.033], [5.975, 6.623, 22.035], [4.375, 1.819, 22.035], [6.775, 1.019, 22.038], [1.973, 2.62, 22.04], [0.372, 5.822, 22.039], [5.174, 4.221, 22.038], [3.574, 7.423, 22.039], [5.974, 2.62, 24.016], [1.172, 4.222, 24.017], [7.576, 7.422, 24.017], [4.374, 5.823, 24.016], [2.773, 1.02, 24.018], [0.37, 1.819, 24.61], [3.573, 3.421, 24.61], [1.973, 6.624, 24.608], [6.774, 5.022, 24.61], [5.174, 0.218, 24.611], [7.575, 3.421, 26.191], [2.773, 5.024, 26.189], [1.172, 0.22, 26.191], [5.973, 6.621, 26.194], [4.374, 1.82, 26.192], [1.972, 2.624, 26.76], [5.171, 4.222, 26.758], [3.573, 7.424, 26.763], [0.373, 5.822, 26.758], [6.775, 1.016, 26.76]]}}], "notes_on_the_results": {"notes": ["in cell 1 the two interfaces together are rich in the semiconductor's anions, as the search could choose among a face's endings and add atoms; a real contact with fewer to draw on could have another barrier", "the search could add or remove atoms at the chemical potentials given, as if from a reservoir, and the interface energy includes what that gained; had the two crystals been their only source, with pure elements left over, the same cells would give 1.46 J/m², or less if those elements reacted in turn"]}, "run_times": ["structure search with the learned potential PET-MAD (149 atoms): 805 s on 16 vCPUs (AMD EPYC).", "r²SCAN relaxation in our DFT code (149 atoms): 108 s on 16 vCPUs (AMD EPYC).", "r²SCAN single point in our DFT code (149 atoms): 700 s on 16 vCPUs (AMD EPYC)."]}